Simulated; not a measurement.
{"fragment": "flake-C10", "formula": "C10", "abbreviations": {"flake-C10": "two fused rings of six bare carbon atoms, C10"}, "face": "Rh(211)", "about": "Part of a survey of atoms and small clusters of C, B, Si and P, some with N or O, which a precursor or co-reactant might leave in the thermal atomic layer deposition of Rh on itself. The slab was cut from the crystal at rev-vdW-DF2's lattice (a = 3.811 Å), and is 8.4 Å thick, with its lowest 50% of atoms held. It has (111) terraces three atoms wide, between (100) steps. In rev-vdW-DF2's tests of this slab with Cl, CO and an adatom, a finer k-mesh than the energies' moved an energy of adsorption by up to 0.02 eV (1.3%), a wider cell (where the site was the same) by 0.006 eV (0.4%), and more held layers by 0.03 eV (1.7%), where the percentages are of those energies' mean size. The clean slab has no moment in rev-vdW-DF2, but r²SCAN+rVV10 has a magnetic state that is 2 meV an atom lower, which isn't used.", "method": "Plane-wave PAW DFT. rev-vdW-DF2 made the structures and vibrations, from starts that learned potentials proposed, and r²SCAN+rVV10, optB88-vdW and RPBE are single points on those structures. optB88-vdW is close kin to rev-vdW-DF2, so their agreement shows little, and RPBE has no dispersion, so it binds large fragments too weakly. A star marks what is adsorbed. Each fragment is alone in its cell on a clean face, where a film that grows is crowded and rough. Energies are electronic, with no zero-point energy unless they say so. The slab is Rh120, with its lowest 60 atoms held, in a cell of 1.78 nm² by 22.5 Å, with a dipole correction. Its k-mesh is 2×2 shifted for structures and 2×2 shifted for energies, which are extrapolated from a Gaussian smearing of 0.2 eV. Each energy had a search for lower electronic states. rev-vdW-DF2's also tested for a magnet, and the other methods have spin only where it found one. Free molecules and solids were relaxed in rev-vdW-DF2 too, in cells and meshes of their own, and each method has one cutoff for them and the slab. Atoms count as bonded within 1.22 times the sum of their covalent radii plus 0.1 Å, and hollows of different stacking aren't told apart. Wavenumbers are with the slab held still, so by the reduced mass the stretch of a bond to one of its atoms is too low, by up to about half where that atom is much the lighter.", "search": "The learned potential PET-MAD relaxed 112 starts, which were made by docking it at random sites. It then tried 96 changes to the lowest. Another learned potential relaxed 144 more starts. DFT relaxed 4 of the proposed structures.", "known_errors": ["Against 9 binding energies of H, O and small molecules on Ru, Rh and Ir, derived from measurements, the mean absolute error was 0.33 eV (29% of the mean size) in rev-vdW-DF2, 0.49 (43%) in r²SCAN+rVV10, 0.33 (29%) in optB88-vdW and 0.29 (25%) in RPBE. In rev-vdW-DF2, all of them were too strong. RPBE's error is mostly that of NH₃ and two alkanes, which it binds too weakly or not at all. In rev-vdW-DF2, 7 differences between them of over 0.2 eV (0.61 on average) were 25% off, and 100% had the right sign. So rev-vdW-DF2 missed our pass mark (0.2 eV and 25%, with differences under 50% off and 85% right in sign). Trends between faces are barely tested. No measured case had a halogen, a precursor or a large ligand, or was on Mo or a compound.", "No measured case had B, Si, P, a bare cluster or a C–C scission, and the error in an energy of formation grows with each atom.", "A random 75 early fragments were searched again, about three times as hard and from another seed. In rev-vdW-DF2 that found a state over 0.1 eV lower (3% of a mean formation energy) in 6 of them, by at most 0.8 eV. The larger ones among them had had about 50 to 65 starts on PET-MAD, where later ones have 112."], "first_starts_that_became_something_else_on_PET-MAD": {"[C][C]1[C][C][C]2[C][C][C][C][C]12*": 1, "[C]1[C][C][C]2[C][C][C][C]2[C]1* + C*": 1, "[C]1[C][C]2[C][C]34[C][C][C]23[C]4[C]1*": 1}, "formation_energy_eV": {"reaction": "10 CH4(g) → flake-C10* + 20 H2(g)", "rev-vdW-DF2": 16.03, "r²SCAN+rVV10": 17.55, "optB88-vdW": 16.33, "RPBE": 19.58, "range": "3.55 eV, 20% of their mean size (1.52 eV without RPBE)", "signs": "agree"}, "formation_energy_per_atom_eV": {"rev-vdW-DF2": 1.6, "r²SCAN+rVV10": 1.75, "optB88-vdW": 1.63, "RPBE": 1.96}, "in_rev-vdW-DF2": {"bonded": "C to 2 Rh (×4); C to 1 Rh (×3); C to 3 Rh", "bonds_to_the_slab_Å": {"C1–Rh(s)": [2.06, 2.17], "C2–Rh(s)": [2.21, 2.24], "C3–Rh(s)": [1.95], "C5–Rh(s)": [1.95], "C6–Rh(s)": [2.03, 2.16], "C7–Rh(s)": [2.04, 2.29, 2.54], "C8–Rh(s)": [2.02, 2.26], "C10–Rh(s)": [1.95]}, "own_bonds_Å": {"C1–C2": 1.46, "C2–C3": 1.41, "C3–C4": 1.45, "C4–C5": 1.43, "C5–C6": 1.4, "C6–C7": 1.44, "C7–C8": 1.41, "C4–C9": 1.46, "C8–C9": 1.47, "C1–C10": 1.42, "C9–C10": 1.41}, "bader_charge_e": -1.3, "bader_charges_e": {"C1": -0.18, "C2": -0.17, "C3": -0.16, "C4": 0.03, "C5": -0.15, "C6": -0.19, "C7": -0.16, "C8": -0.2, "C9": 0.02, "C10": -0.14}, "work_function_eV": {"clean": 5.14, "with_it": 5.24}, "d_band_centre_of_the_bonded_atoms_when_clean_eV": -1.76, "largest_move_of_a_slab_atom_Å": 0.45, "wavenumbers_cm-1": "167 181 250 301 312 348 386 405 444 467 491 515 544 567 602 636 658 743 797 815 934 998 1006 1078 1105 1144 1249 1276 1300 1330", "poses_and_their_eV_above_it_on_the_structures_mesh": [["C to 2 Rh (×4); C to 1 Rh (×3); C to 3 Rh", 0.0], ["C to 2 Rh (×5); C to 1 Rh (×3)", 0.0], ["C to 2 Rh (×7); C to 3 Rh; C to 1 Rh", 0.17], ["C to 2 Rh (×4); C to 3 Rh; C to 1 Rh (×3)", 0.2]], "structure_Å": "C1 0.00 0.00 0.59; C2 -1.40 -0.03 1.01; C3 -1.78 -1.25 1.59; C4 -1.00 -2.45 1.82; C5 -1.60 -3.74 1.71; C6 -1.05 -4.90 1.14; C7 0.20 -4.73 0.44; C8 0.95 -3.56 0.66; C9 0.38 -2.40 1.35; C10 0.79 -1.16 0.80; Rh(s) -0.56 -0.68 -1.40; Rh(s) 1.25 1.14 -0.58; Rh(s) -2.97 -1.25 0.05; Rh(s) -2.94 1.37 0.19; Rh(s) -2.58 -3.85 0.04; Rh(s) -1.78 -6.50 0.14; Rh(s) -0.03 -3.34 -1.37; Rh(s) 0.51 -5.97 -1.15; Rh(s) 2.46 -4.14 -0.55; Rh(s) 1.97 -1.48 -0.71"}, "run_times": ["a search for a fragment's poses with the learned potential PET-MAD (130 atoms): 749 s on 16 vCPUs (AMD EPYC).", "relaxations with a learned potential, and not DFT (130 atoms): 20 s on one shared H100.", "rev-vdW-DF2 relaxation of a slab, 5 runs (120 to 130 atoms): 124 to 1,065 s each on 16 vCPUs (AMD EPYC, Intel Xeon).", "rev-vdW-DF2 single point on a slab, with a search for lower electronic states, 3 runs (120 to 130 atoms): 66 to 679 s each on 16 vCPUs (AMD EPYC, Intel Xeon).", "r²SCAN+rVV10 single point on a slab, with a search for lower electronic states, 2 runs (120 to 130 atoms): 243 to 304 s each on 16 vCPUs (AMD EPYC).", "optB88-vdW single point on a slab, with a search for lower electronic states, 2 runs (120 to 130 atoms): 123 to 127 s each on 16 vCPUs (AMD EPYC, Intel Xeon).", "RPBE single point on a slab, with a search for lower electronic states, 2 runs (120 to 130 atoms): 73 to 145 s each on 16 vCPUs (AMD EPYC, Intel Xeon).", "rev-vdW-DF2 force constants of an adsorbate by finite differences in the DFT code, 2 runs (130 atoms): 1,743 to 1,870 s each on 16 vCPUs (Intel Xeon)."]}